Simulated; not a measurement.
{"step": "CHCHC* → CHC* + CH*", "face": "Ru(0001)", "about": "Part of a network of reactions for the thermal atomic layer deposition of Ru on itself. The slab was cut from the crystal at rev-vdW-DF2's lattice (a = 2.711, c = 4.276 Å), and is 6.4 Å thick, with its lowest 50% of atoms held. In rev-vdW-DF2's tests of this slab with Cl, CO and an adatom, a finer k-mesh than the energies' moved an energy of adsorption by up to 0.01 eV (0.5%), a wider cell (where the site was the same) by 0.01 eV (0.6%), and more held layers by 0.07 eV (3.3%), where the percentages are of those energies' mean size.", "method": "Plane-wave PAW DFT in our DFT code. rev-vdW-DF2 made the structures and vibrations, from starts that learned potentials proposed, and r²SCAN+rVV10, optB88-vdW and RPBE are single points on those structures. optB88-vdW is close kin to rev-vdW-DF2, so their agreement shows little, and RPBE has no dispersion, so it binds large fragments too weakly. A star marks what is adsorbed. Each fragment is alone in its cell on a clean face, where a film that grows is crowded and rough. Energies are electronic, with no zero-point energy unless they say so. The slab is Ru64, with its lowest 32 atoms held, in a cell of 1.02 nm² by 22.5 Å, with a dipole correction. Its k-mesh is 2×2 shifted for structures and 3×3 shifted for energies, which are extrapolated from a Gaussian smearing of 0.2 eV. Each energy had a search for lower electronic states. rev-vdW-DF2's also tested for a magnet, and the other methods have spin only where it found one. Wavenumbers are with the slab held still, so by the reduced mass the stretch of a bond to one of its atoms is too low, by up to about half where that atom is much the lighter. Reactants and products are each at their lowest found, and apart, from runs that aren't among those timed here. Atoms count as bonded within 1.22 times the sum of their covalent radii plus 0.1 Å, and hollows of different stacking aren't told apart.", "search": "The learned potential PET-MAD began 18 scans and 40 guesses with the bonds half made, and refined the lowest, which it also tried at 24 other places. Another learned potential climbed from 32 copies of the lowest tops. DFT tried 2 of the lowest paths, and a lower one may exist. Moves between sites and conformers are taken to be faster than the step. One calculator jumped between all these structures, which is the likely cause of any warning on its trajectory's energy.", "known_errors": ["Against 15 barriers of small molecules on Ru, Rh, Ir and NiAl, derived from measurements (three are those of functionals that match molecular beams, one of them RPBE), the mean absolute error was 0.41 eV (46% of the mean size) in rev-vdW-DF2, 0.50 (55%) in r²SCAN+rVV10, 0.35 (39%) in optB88-vdW and 0.16 (18%) in RPBE. On average rev-vdW-DF2 put the 7 from the gas 0.56 eV (77%) too low, the 5 splittings on the surface 0.29 eV (31%) too low and the 3 recombinations 0.28 eV (22%) too high. In rev-vdW-DF2, 29 differences between them of over 0.2 eV (0.87 on average) were 58% off, and 86% had the right sign. So rev-vdW-DF2 missed our pass mark (0.2 eV and 25%, with differences under 50% off and 85% right in sign). RPBE met it. Trends between faces are barely tested. No measured case had a halogen, a precursor or a large ligand, or was on Mo or a silicide.", "A random 162 steps were searched again on PET-MAD alone, about three times as hard and from another seed. In rev-vdW-DF2 its top was over 0.1 eV lower (about 14% of a typical barrier) in 24, and that much higher in 11. Only 10 of the lower ones were converged saddles that lead to the products, and those were at most 0.5 eV lower.", "As a test of the program alone, VASP made r²SCAN+rVV10 single points on the same structures for 1099 steps of smaller fragments without spin. Its barriers differed from our DFT code's by a mean 0.004 eV (0.6% of their mean size), and by at most 0.03."], "outcome": "The top is a saddle that was converged on DFT's forces, with a negative curvature along its mode. DFT relaxations from its two sides gave the structures before and after it. Those could stop at 0.05 eV/Å, so either may be a shelf and no true minimum.", "top_above_the_reactants_eV": {"rev-vdW-DF2": 0.89, "r²SCAN+rVV10": 0.91, "optB88-vdW": 0.96, "RPBE": 0.94, "range": "0.07 eV, 8% of their mean size (0.07 eV without RPBE)"}, "reaction_energy_eV": {"rev-vdW-DF2": -0.29, "r²SCAN+rVV10": -0.38, "optB88-vdW": -0.24, "RPBE": -0.25, "range": "0.14 eV, 48% of their mean size (0.14 eV without RPBE)", "signs": "agree"}, "rates": {"about": "By transition-state theory, at kT/h over the highest in free energy of the top and the two sides, with no tunnelling, diffusion or count of equivalent paths. Where two fragments meet, a constant is per site, and is to be multiplied by both coverages. The adsorbate's atoms vibrate harmonically on a rigid slab, with imaginary modes and those under 50 cm⁻¹ raised to that, which understates the entropy of what is loosely bound.", "°C": [200, 300, 400], "forward": {"rev-vdW-DF2_zero_point_change_to_the_top_eV": -0.1, "rev-vdW-DF2_prefactor_over_the_top_at_300_°C_per_s": "1.4e+13", "log10_rate_constant_per_s": {"rev-vdW-DF2": [4.6, 6.2, 7.3], "r²SCAN+rVV10": [4.4, 6.0, 7.2], "optB88-vdW": [3.9, 5.6, 6.8], "RPBE": [4.1, 5.8, 6.9], "range": [0.7, 0.6, 0.5], "range_without_RPBE": [0.7, 0.6, 0.5]}}, "backward": {"rev-vdW-DF2_zero_point_change_to_the_top_eV": 0.0, "rev-vdW-DF2_prefactor_over_the_top_at_300_°C_per_s": "8.3e+12", "log10_rate_constant_per_s": {"rev-vdW-DF2": [0.3, 2.5, 4.1], "r²SCAN+rVV10": [-0.8, 1.6, 3.3], "optB88-vdW": [0.1, 2.4, 4.0], "RPBE": [0.3, 2.5, 4.1], "range": [1.1, 0.9, 0.8], "range_without_RPBE": [1.1, 0.9, 0.8]}}}, "in_rev-vdW-DF2": {"apart": {"CHCHC*": "C to 3 Ru; C to 1 Ru; C to 2 Ru", "CH*": "C to 3 Ru", "CHC*": "C to 3 Ru (×2)"}, "along_the_path": {"before": {"eV_against_the_top_on_the_structures_mesh": -0.41, "parting_C2–C4_Å": 1.47, "bonded": "C to 3 Ru; C to 1 Ru; C to 2 Ru"}, "top": {"eV_against_the_top_on_the_structures_mesh": 0.0, "parting_C2–C4_Å": 1.89, "bonded": "C to 3 Ru (×2); C to 2 Ru"}, "after": {"eV_against_the_top_on_the_structures_mesh": -0.41, "parting_C2–C4_Å": 2.56, "bonded": "C to 3 Ru (×2); C to 2 Ru"}}, "at_the_top": {"bonds_to_the_slab_Å": {"C1–Ru(s)": [1.95, 2.09, 2.09], "C2–Ru(s)": [2.23, 2.31], "C4–Ru(s)": [2.03, 2.07, 2.12]}, "own_bonds_Å": {"C1–C2": 1.39, "C2–H3": 1.09, "C2–C4": 1.89, "C4–H5": 1.1}, "bader_charge_e": -1.02, "bader_charges_e": {"C1": -0.49, "C2": -0.2, "H3": 0.11, "C4": -0.52, "H5": 0.08}, "work_function_eV": {"clean": 5.3, "with_it": 4.89}, "d_band_centre_of_the_bonded_atoms_when_clean_eV": -1.46, "largest_move_of_a_slab_atom_Å": 0.14, "wavenumbers_cm-1": "357i 241 277 350 380 435 478 518 701 735 898 1038 1261 2980 3079", "structure_Å": "C1 0.00 0.00 1.28; C2 -1.14 0.61 1.78; H3 -1.52 0.58 2.81; C4 -1.55 2.41 1.37; H5 -1.64 2.77 2.40; Ru(s) -1.52 -0.75 0.06; Ru(s) 1.33 -0.76 0.08; Ru(s) -0.04 1.70 0.07; Ru(s) -2.90 1.59 0.09; Ru(s) -1.44 4.02 0.07"}}, "run_times": ["a search for a fragment's poses with the learned potential PET-MAD (69 atoms): 114 s on 16 vCPUs (AMD EPYC).", "a search for a step's saddles with the learned potential PET-MAD (69 atoms): 1,149 s on 16 vCPUs (Intel Xeon).", "rev-vdW-DF2 search for a saddle and its ends in our DFT code, with the learned potential PET-MAD choosing the steps (69 atoms): 556 s on 16 vCPUs (Intel Xeon).", "rev-vdW-DF2 relaxation of a slab in our DFT code (64 atoms): 29 s on 16 vCPUs (AMD EPYC).", "rev-vdW-DF2 single point on a slab in our DFT code, with a search for lower electronic states, 3 runs (64 to 69 atoms): 16 to 482 s each on 16 vCPUs (AMD EPYC, Intel Xeon).", "r²SCAN+rVV10 single point on a slab in our DFT code, with a search for lower electronic states, 2 runs (64 to 69 atoms): 129 to 130 s each on 16 vCPUs (AMD EPYC).", "optB88-vdW single point on a slab in our DFT code, with a search for lower electronic states, 2 runs (64 to 69 atoms): 32 to 49 s each on 16 vCPUs (AMD EPYC).", "RPBE single point on a slab in our DFT code, with a search for lower electronic states, 2 runs (64 to 69 atoms): 24 to 85 s each on 16 vCPUs (AMD EPYC, Intel Xeon).", "searches for saddles and their ends with a learned potential, and not DFT (69 atoms): 15 s on one shared H100.", "rev-vdW-DF2 force constants of an adsorbate by finite differences in our DFT code (69 atoms): 745 s on 16 vCPUs (Intel Xeon)."]}